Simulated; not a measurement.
{"formula": "EuPd2As2", "space_group": "I4/mmm", "property": "relaxed structure and formation energy", "method": {"name": "r²SCAN", "program": "dft", "known_error": "On compounds other than oxides and halides in our tests, it missed measured formation enthalpies by 0.06 eV per atom and volumes by 1.6% on average. Its competing phases and elements may have used one too. Put on one zero, their energies agreed within 0.13 meV per atom in nine of ten, but about one magnetic run in fifty ended in another state."}, "notes": ["A learned potential took the relaxation's first steps, and DFT finished it. No distortion of lower symmetry was looked for, except any that an order of spins or orbitals brings, so the crystal may be unstable against one.", "The hull is built from a list of measured and predicted phases of these elements, in the same method. Most of those were relaxed by a learned potential and then loosely by DFT, which in a few left the potential's cell as it was.", "In our tests the cohesive energies of 22 transition metals missed by 0.4 eV per atom on average, and a compound carries its elements' errors in proportion.", "The states at the Fermi level are averaged over about 0.1 eV.", "The relaxed crystal is itself among the listed phases, one from the Materials Project.", "r²SCAN puts Eu's filled 4f levels too high, which narrows the gap of a compound of divalent Eu or closes it, and its volume can be 5% too small.", "r²SCAN can choose the wrong magnetic order in a metal."], "caution": "Some of these results are doubtful; see the notes after them.", "structure": {"cell": {"a": 4.326, "c": 10.321}, "sites": [["Eu", "2a", 0, 0, 0], ["Pd", "4d", 0, 0.5, 0.25], ["As", "4e", 0, 0, 0.3793]], "relaxed_in": "r²SCAN", "before_relaxation": {"source": "a calculated one from the Materials Project", "space_group": "I4/mmm", "cell": {"a": 4.335, "c": 10.319}, "sites": [["Eu", "2a", 0, 0, 0], ["Pd", "4d", 0, 0.5, 0.25], ["As", "4e", 0, 0, 0.3789]]}}, "values": {"formation_energy_eV_per_atom": -0.877, "energy_above_hull_meV_per_atom": 0, "cohesive_energy_eV_per_atom": 4.1, "band_gap_eV": 0.0, "states_at_fermi_level_per_eV_per_atom": 0.49, "unenhanced_sommerfeld_coefficient_mJ_per_K2_per_mol_of_atoms": 1.16, "density_g_per_cm3": 8.85, "volume_Å3_per_atom": 19.32, "magnetic_order": "antiferromagnetic", "kind_of_order_is_decided_in_this_method": true, "net_moment_μB_per_formula_unit": 0.0, "dimensions_of_bonding": 3, "is_polar": false, "nearest_neighbours_Å": {"As–As": 2.49, "Pd–As": 2.54, "Eu–As": 3.3}, "neighbours": {"Eu": "8 As at 3.30 Å and 8 Pd at 3.37 Å [2 more As at 3.91 Å]", "Pd": "4 As at 2.54 Å, 4 Pd at 3.06 Å and 4 Eu at 3.37 Å [PdAs₄ tetrahedron, angles 106 to 117°]", "As": "1 As at 2.49 Å, 4 Pd at 2.54 Å and 4 Eu at 3.30 Å"}, "lowest_mixture_of_other_formulas": [{"formula": "Eu3Pd4As4", "space_group": "Pmmm", "share_of_atoms": 0.55, "formation_energy_eV_per_atom": -1.039, "structure_is_from": "the Materials Project"}, {"formula": "EuPd3As2", "space_group": "C2/m", "share_of_atoms": 0.3, "formation_energy_eV_per_atom": -0.826, "structure_is_by_analogy": true}, {"formula": "PdAs2", "space_group": "Pa-3", "share_of_atoms": 0.15, "formation_energy_eV_per_atom": -0.345, "structure_is_from": "the Materials Project"}], "energy_above_that_mixture_meV_per_atom": -6}, "measured": ["The measured magnetic order is antiferromagnetic, down to 1.8 K, by magnetic susceptibility, on a single crystal (Anand and Johnston, arXiv:1402.3552, 2014).", "The measured Néel temperature is 11 K, by magnetic susceptibility, on a single crystal (Anand and Johnston, arXiv:1402.3552, 2014).", "The measured Weiss temperature is −32.8 K, along c, from the magnetic susceptibility, on a single crystal (Anand and Johnston, arXiv:1402.3552, 2014).", "The measured Weiss temperature is −28.1 K, in the basal plane, from the magnetic susceptibility, on a single crystal (Anand and Johnston, arXiv:1402.3552, 2014).", "The measured effective moment of the f ion is 7.86 μB, along c, from the magnetic susceptibility, on a single crystal (Anand and Johnston, arXiv:1402.3552, 2014).", "The measured effective moment of the f ion is 7.85 μB, in the basal plane, from the magnetic susceptibility, on a single crystal (Anand and Johnston, arXiv:1402.3552, 2014).", "The measured heat capacity is about 24.6 J/(K·mol of atoms), at 300 K, by relaxation calorimetry (Anand and Johnston, arXiv:1402.3552, 2014).", "A real order can be non-collinear, or repeat over a longer distance than any of the few arrangements that are calculated."], "notes_on_the_results": {"notes": ["The formation energy is relative to distorted bcc Eu (antiferromagnetic in r²SCAN), fcc Pd (ferromagnetic in r²SCAN, unlike the real metal; the moments lower it by about 10 meV per atom) and black As (not its usual form).", "Another structure of this formula, one built by analogy with a form of EuPd₂Sb₂, in space group P4/nmm, lies 4 meV per atom above the crystal, which counts as a tie, and has nearly the same volume."]}, "run_times": {"relaxation_and_ground_state": ["r²SCAN single point, 6 runs (spin-polarised): from 11 s (5 atoms, 128 k-points) to 34 s (10 atoms, 256 k-points, light settings) on 4 vCPUs (AMD EPYC), summing to 2.0 min.", "r²SCAN single point, 2 runs (10 atoms, spin-polarised): 16 s (256 k-points, light settings) and 21 s (512 k-points) on 16 vCPUs (AMD EPYC).", "r²SCAN relaxation (5 atoms, 400 k-points, spin-polarised, 5 steps): 19 s on 4 vCPUs (AMD EPYC).", "r²SCAN single point with band energies (10 atoms, 512 k-points, bands at 314 k-points, spin-polarised): 42 s on 16 vCPUs (AMD EPYC).", "Together these used 30 vCPU-minutes."]}}